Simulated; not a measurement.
{"formula": "LaMgAu4Ga2", "space_group": "R-3m", "property": "plasma frequency and Fermi velocity", "method": {"name": "r²SCAN", "program": "The DFT code and BoltzTraP2 26.3.1", "known_error": "In our tests on 28 metals, its plasma frequencies missed the measured ones by 13% in the median and were mostly too high, most of all in the magnets Fe and FeSn, at 1.7 and 2.6 times the measured."}, "notes": ["BoltzTraP2 interpolated the bands from 1008 irreducible k-points. The sums over the Fermi surface are at 300 K, without spin–orbit coupling. The plasma frequency is Drude's, unscreened. All electrons are taken to have one mean free path λ, which isn't calculated. Correlations that make electrons heavier are left out."], "values": {"plasma_frequency_eV": 5.24, "rms_fermi_velocity_1e5_m_per_s": 7.73, "resistivity_times_mean_free_path_1e-16_ohm_m2": 14.6, "lowest_plasma_frequency_eV": 3.51, "highest_plasma_frequency_eV": 5.92, "resistivity_times_mean_free_path_along_best_axis_1e-16_ohm_m2": 11.9, "resistivity_times_mean_free_path_along_worst_axis_1e-16_ohm_m2": 26.7}, "structure": {"cell": {"a": 4.512, "c": 26.95}, "sites": [["La", "3a", 0, 0, 0], ["Mg", "3b", 0, 0, 0.5], ["Au", "6c", 0, 0, 0.1347], ["Au", "6c", 0, 0, 0.3983], ["Ga", "6c", 0, 0, 0.2421]], "relaxed_in": "r²SCAN", "starting_structure": "a calculated one from the Alexandria database"}, "ground_state": {"method": "r²SCAN", "program": "dft", "energy_above_hull_meV_per_atom": 83, "magnetic_order": "none"}, "notes_on_the_results": {"notes": ["The plasma frequency is 5.92 eV in the ab plane and 3.51 along c, with a root mean square of 5.24. On their own k-mesh, these sums have 0.35 states per eV and atom at the Fermi level.", "The resistivity times λ is 11.9 × 10⁻¹⁶ Ω m² in the ab plane and 26.7 along c, with a harmonic mean of 14.6."]}, "run_times": {"this_property": ["r²SCAN single point with band energies (8 atoms, 338 k-points, bands at 58 k-points): 18 s on 4 vCPUs (AMD EPYC).", "r²SCAN single point with band energies, 6 runs (8 atoms, 338 k-points): from 10 s (bands at 144 k-points) to 25 s (bands at 1,008 k-points) on 16 vCPUs (AMD EPYC), summing to 1.8 min.", "BoltzTraP2, band interpolation and Boltzmann transport, 4 runs (8 atoms, 6 bands): from 8 s (58 irreducible k-points) to 16 s (1,008 irreducible k-points) on 4 vCPUs (AMD EPYC), summing to 45 s.", "Together these used 33 vCPU-minutes."]}}